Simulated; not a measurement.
{"formula": "Ta2Cr3Cu", "space_group": "P6_3/mmc", "property": "magnetic moments under pressure", "method": {"name": "r²SCAN, from cells of slightly less and more volume with the shape and atoms relaxed, at 0 K", "program": "dft", "known_error": "In our tests of r²SCAN on three strongly magnetic metals, the net moment's fall with pressure was within 12% of the measured one in two of them, but three times too small in YFe₂, and in 29 crystals whose d ln m/d ln V was 1 or more, another meta-GGA found no magnetic order in half, and typically differed by a factor of two in the rest."}, "notes": ["The values leave out spin–orbit coupling.", "The remaining notes are on the crystal's structure and ground state.", "r²SCAN puts the magnetic metals Cr, Fe and Co too low in energy beside many of their compounds, so one that has been made can seem unstable, most of all where that element is among its competing phases.", "r²SCAN can give a metal moments that are too large, or that the real one lacks, and can choose the wrong order."], "caution": "The crystal's structure or ground state is in some doubt; see the notes after the results.", "values": {"log_moment_slope_with_log_volume": 15.1, "hydrostatic_bulk_modulus_GPa": 183}, "structure": {"cell": {"a": 4.769, "c": 8.295}, "sites": [["Ta", "4f", "1/3", "2/3", 0.0659], ["Cr", "6h", 0.8289, 0.6578, 0.25], ["Cu", "2a", 0, 0, 0]], "relaxed_in": "r²SCAN", "starting_structure": "a calculated one from the Materials Project"}, "ground_state": {"method": "r²SCAN", "program": "dft", "energy_above_hull_meV_per_atom": 114, "magnetic_order": "ferrimagnetic", "kind_of_order_is_decided_in_this_method": false}, "notes_on_the_results": {"notes": ["With 2% less and more volume (steps of 0.02 in ln V), and the shape and atoms relaxed, in the same magnetic order, the pressure changes by +3.96 and −3.37 GPa, which is a bulk modulus of 183 GPa. Each 1% of volume changes a by 0.41% and c by 0.18%.", "The integral of the spin density's size, which is 0.47 μB per atom, changes by −31.41% when squeezed and by +28.89% when stretched, so d ln m/d ln V is 15.08. The net moment changes by −0.142 and +0.164 μB per formula unit.", "The remaining notes are on the crystal's structure and ground state.", "In its magnetic order, a distortion strains the crystal by up to 0.4%, which is averaged out in the structure that is given."]}, "run_times": {"this_property": ["r²SCAN relaxation in a fixed cell, 10 runs (12 atoms, 540 k-points, spin-polarised): from 15 s (1 step) to 71 s (4 steps) on 16 vCPUs, summing to 5.0 min."]}}